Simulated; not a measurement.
{"subject": "Diffusion of one Ti adatom on Fe(110)", "series": ["Adatoms on Fe(110), in which the adatom changes", "Ti adatoms on metals' bcc (110) faces, in which the substrate's metal changes"], "substrate": "The cell has Fe₆₄ and one adatom, in 9.91 × 9.91 Å at 109°, and is 21.6 Å high. It was cut from the bcc crystal (a = 2.861 Å in RPBE), with close-packed rows along x, and its lowest 32 atoms are held. In RPBE the slab's moments of over 0.3 μB are all parallel. The clean slab was relaxed in each semilocal method, also from one random shake, which found nothing lower by over 0.02 eV. No other reconstruction was tried, whatever the real face does.", "method": {"RPBE": "Plane-wave PAW in the DFT code, with a cutoff of 420 eV (the middle of a smooth one), 3 × 3 k-points centred on Γ, Gaussian smearing of 0.15 eV extrapolated to zero, and a dipole correction. Spin is collinear, with a free moment. Each site and saddle is converged to 0.03 eV/Å on DFT's own forces, and each saddle's DFT curvature along its path is negative or nearly zero, unless a doubt says otherwise. Forces had an SCF tolerance of 1e-6 eV an atom, which is looser than the default. Each energy had the default, and the program's search for lower electronic states. In a magnetic slab that search keeps the order of the slab's moments.", "r²SCAN+rVV10": "Converged in the same way at its own lattice constant (-0.2%), with a cutoff of 510 eV. Its points began at RPBE's, and it had no search of its own for other sites or paths.", "search": "The learned potential PET-OMat-S v1.0.0, corrected to this case's 11 RPBE points, proposed the structures. From 6 unlike places it found 1 site and traced 2 paths between sites, and 1 exchange with one surface atom, of which DFT followed the lowest if it came within about 0.6 eV of the hops. Every energy here is DFT's, but which sites a saddle joins, and the stability of each point in other directions, rest on that corrected potential. An exchange that DFT didn't follow can still end far below the adatom's lowest site.", "left_out": "The energies have no zero-point or thermal part, and no spin–orbit coupling. The cell is neutral, and the surface has no defects but those named."}, "known_errors": ["Against 87 measured barriers on flat faces, mostly of metals, r²SCAN+rVV10's median error is 26% (0.08 eV), more often too high than too low, which misses our mark of 20%. Between cases that share an adatom or a substrate and differ by over 0.1 eV, it has the right order in 169 of 186 pairs, with a mean error of 47% of the mean difference. The measurements have errors too, and those of different laboratories sometimes differ severalfold. On the 67 that all three have, the median errors are 25% in r²SCAN+rVV10, 26% in PBEsol and 19% in RPBE.", "Against 26 measured adsorption energies of metal atoms, nearly all on metals, r²SCAN+rVV10's median error is 26% (0.53 eV; always guessing the measured median gives 15%), and it binds too strongly in 21. That misses our mark of 10%.", "A harder search from other starts, begun on another potential, was made for 24 random cases of this sort. It changed none of 31 barriers by over 0.03 eV, and 2 more had a value in only one of the searches. Rearranged structures are only met by chance, and it met one over 0.1 eV below the usual search's lowest in 1 of those cases. In one its lowest site was 1.6 eV (20%) higher.", "In 15 random cases on flat metals, two more layers with a finer k-mesh and more vacuum changed barriers by a mean of 0.01 eV (2% of their mean size) and at most 0.03 eV, and adsorption energies by a mean of 0.04 eV (1% or less of their mean size) and at most 0.14 eV. In 1 case the larger cell gave no barrier. In one more the two cells' lowest sites were unlike structures, 2.8 eV apart.", "In 11 random cases on flat metals, a wider cell changed barriers by a mean of 0.01 eV (3% of their mean size) and at most 0.07 eV, and adsorption energies by a mean of 0.04 eV (1% of their mean size) and at most 0.11 eV. In one more the two cells' lowest sites were unlike structures, 1.1 eV apart."], "meanings": "An adsorption energy is from the clean slab and the free atom, and is negative where the atom binds. A barrier for hopping is the highest saddle on the lowest route that was found from the adatom's lowest site to a copy of it, less that site's energy. A structure counts as rearranged, and not as a site, if an atom of the slab has left its place, or if the adatom lies over 2 Å below where it would touch the slab from above (by covalent radii).", "energies_eV": {"barrier for hopping, in the easiest direction": {"RPBE": 0.124, "r²SCAN+rVV10": 0.153}, "adsorption energy": {"RPBE": -5.18, "r²SCAN+rVV10": -5.317}}, "rates_per_second": {"about": "At 25, 100, 250 and 400 °C, for crossing one copy of that saddle from the site that its barrier counts from, by transition-state theory with no tunnelling or recrossing. Every method takes RPBE's prefactors, which treat the adatom alone, on a held slab, as a quantum harmonic oscillator. The prefactors haven't been checked against measurements, and an error of 0.1 eV in a barrier changes a rate 49-fold at 25 °C and 5.6-fold at 400 °C.", "hopping, in the easiest direction": {"prefactor": "1.9e12, 1.9e12, 1.9e12, 1.9e12 (from vibrations of 1.8, 2.2 and 7.1 THz at the site, and 2.0 and 7.2 THz across the saddle)", "RPBE": "1.5e10, 4.0e10, 1.2e11, 2.3e11", "r²SCAN+rVV10": "5.0e9, 1.6e10, 6.4e10, 1.4e11"}}, "routes_in_RPBE": {"barrier for hopping, in the easiest direction": "Routes of this height span the whole plane. On the corrected potential one of them has 1 move, of 2.5 Å, and advances by (0.8, -2.3) Å."}, "sites_and_saddles_in_RPBE": {"lowest site": {"place": "a long bridge (the lattice's own site)", "nearest_neighbours_A": "1 Fe at 2.29, 1 Fe at 2.30, 1 Fe at 2.62, 1 Fe at 2.63", "height_over_the_clean_slab's_outermost_atom_A": 1.7, "most_displaced_atom_of_the_slab": "Fe, by 0.09 Å", "adatom's_Bader_charge_e": 0.82, "adatom's_Hirshfeld_moment_muB_along_the_top_layer's": -1.38, "change_in_the_work_function_eV": -0.71, "atoms_around_the_adatom_A": "Ti 0.00 0.00 0.00; Fe -0.83 -1.17 -1.79; Fe 0.83 1.18 -1.78; Fe 1.64 -1.16 -1.69; Fe -1.64 1.17 -1.69; Fe 0.00 0.01 -3.78; Fe 0.03 -3.46 -1.66; Fe -3.28 -1.12 -1.66; Fe 3.28 1.14 -1.66; Fe -0.03 3.47 -1.66"}, "saddle of the hop": {"energy_over_the_lowest_site_eV": 0.124, "place": "a short bridge", "nearest_neighbours_A": "2 Fe at 2.22", "height_over_the_clean_slab's_outermost_atom_A": 1.7, "most_displaced_atom_of_the_slab": "Fe, by 0.12 Å", "adatom's_Bader_charge_e": 0.83, "adatom's_Hirshfeld_moment_muB_along_the_top_layer's": -1.27, "change_in_the_work_function_eV": -0.69, "adatom's_rough_share_of_the_motion_along_the_path": 0.94, "atoms_around_the_adatom_A": "Ti 0.00 0.00 0.00; Fe -0.43 1.20 -1.81; Fe 0.42 -1.21 -1.81; Fe 2.02 1.13 -1.68; Fe -2.02 -1.14 -1.68; Fe -2.86 1.17 -1.66; Fe 2.86 -1.18 -1.66; Fe 1.25 0.01 -3.77; Fe -1.25 -0.02 -3.77; Fe 1.21 3.47 -1.68; Fe -1.22 -3.48 -1.68; Fe -1.26 3.49 -1.67; Fe 1.26 -3.50 -1.67"}}, "clean_surface": {"work_function_eV": {"RPBE": 4.62, "r²SCAN+rVV10": 4.99}, "top_layer's_d_band_centre_from_the_Fermi_level_eV": {"RPBE": {"Fe": -0.7}}, "largest_Hirshfeld_moment_of_an_atom_muB": {"RPBE": 2.73, "r²SCAN+rVV10": 2.88}}, "free_atom": {"moment_muB": {"RPBE": 3.7, "r²SCAN+rVV10": 4.0}, "note": "Each is that method's lowest state, while the real atom has 2 unpaired electrons (by ASE's table)."}, "run_times": ["r²SCAN+rVV10 relaxation of a bulk metal in the DFT code (1 atoms): 10 s on 8 vCPUs (AMD EPYC).", "r²SCAN+rVV10 relaxation of a clean slab (64 atoms): 313 s on 16 vCPUs (AMD EPYC).", "RPBE relaxation of a bulk metal in the DFT code (1 atoms): 7 s on 8 vCPUs (AMD EPYC).", "RPBE relaxation of a clean slab, 2 runs (64 atoms): 170 to 349 s each on 16 vCPUs (Intel Xeon).", "search for sites and paths on the learned potential PET-OMat-S v1.0.0 (65 atoms): 142 s on 8 vCPUs (Intel Xeon).", "RPBE single points that steer the search in the DFT code, 3 runs (65 atoms): 20 s each on one H100.", "search for sites and paths on the learned potential PET-OMat-S v1.0.0, corrected to the DFT points so far, 2 runs (65 atoms): 184 to 246 s each on 8 vCPUs (AMD EPYC, Intel Xeon).", "RPBE points that settle a minimum, and its search for lower states, in the DFT code (65 atoms): 32 s on one H100.", "RPBE points that settle a saddle, and its search for lower states, in the DFT code (65 atoms): 57 s on one H100.", "RPBE single point of a clean slab, with the search for lower states, in the DFT code (64 atoms): 142 s on 16 vCPUs (AMD EPYC).", "RPBE states of a free atom in the DFT code (1 atoms): 65 s on 8 vCPUs (AMD EPYC).", "RPBE single points for the adatom's vibrations in the DFT code, 2 runs (65 atoms): 24 to 29 s each on one H100.", "r²SCAN+rVV10 single point of a clean slab, with the search for lower states, in the DFT code (64 atoms): 958 s on 16 vCPUs (Intel Xeon).", "r²SCAN+rVV10 states of a free atom in the DFT code (1 atoms): 75 s on 8 vCPUs (AMD EPYC).", "r²SCAN+rVV10 points that settle a minimum, and its search for lower states, in the DFT code (65 atoms): 54 s on one H100.", "r²SCAN+rVV10 points that settle a saddle, and its search for lower states, in the DFT code (65 atoms): 99 s on one H100."]}